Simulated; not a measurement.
{"formula": "MnPt", "space_group": "P4/mmm", "property": "relaxed structure and ground state", "method": {"name": "optB88-vdW", "program": "VASP 6.6.1", "in_general": "The crystal is relaxed with density functional theory in VASP, a plane-wave PAW code, using optB88-vdW, a nonlocal van der Waals functional, with spin. DFT starts from a learned potential's guess (PET-MAD or PET-OMat) where that lies near the starting structure, and from the starting structure too where the guess goes far. A few collinear magnetic orders are tried wherever a moment survives, and the relaxation keeps the starting symmetry unless such an order lowers it. All this is at 0 K, for perfectly ordered crystals, without zero-point energy, spin–orbit coupling or a Hubbard U. VASP gives the energies, forces and stresses, and our own optimiser moves the atoms and the cell, with the stress corrected for the finite cutoff.", "caveats": ["This functional's exchange is a GGA's, which makes a magnetic insulator's gap far too narrow, or closes it. In our test rev-vdW-DF2 gave NiCl₂ 1.0 eV, where HSE06 gave 4.2."]}, "notes": ["This functional's exchange is a GGA's, which makes a magnetic insulator's gap far too narrow, or closes it. In our test rev-vdW-DF2 gave NiCl₂ 1.0 eV, where HSE06 gave 4.2."], "structure": {"cell": {"a": 2.811, "c": 3.702}, "sites": [["Mn", "1a", 0, 0, 0], ["Pt", "1d", 0.5, 0.5, 0.5]], "relaxed_in": "optB88-vdW", "starting_structure": "a measured one from the Crystallography Open Database", "before_relaxation": {"space_group": "P4/mmm", "cell": {"a": 2.83, "c": 3.66}, "sites": [["Mn", "1a", 0, 0, 0], ["Pt", "1d", 0.5, 0.5, 0.5]]}}, "values": {"volume_Å3_per_atom": 14.62, "density_g_per_cm3": 14.2, "formation_energy_eV_per_atom": -0.481, "band_gap_eV": 0.0, "magnetic_order": "antiferromagnetic", "net_spin_moment_μB_per_formula_unit": 0.0, "largest_atomic_spin_moment_μB": 3.67}, "measured": ["Measured at an unlisted temperature: a = 2.830 Å and c = 3.660 Å (Philosophical Magazine, Serie 8 10, 291, 1964; COD 1523307). The relaxed volume is 0.2% smaller."], "notes_on_the_results": {"notes": ["Relaxed MnPt: space group P4/mmm, 2 atoms in the primitive cell, 14.62 Å³ per atom, 14.20 g/cm³", "Neighbours: Mn has 8 Pt at 2.72 Å and 4 Mn at 2.81 Å [cuboctahedron]. Pt has 8 Mn at 2.72 Å and 4 Pt at 2.81 Å [cuboctahedron].", "Formation energy: −0.481 eV per atom, from antiferromagnetic γ-Mn (space group I4/mmm, not its usual form) and fcc Pt (space group Fm-3m).", "Magnetism: antiferromagnetic, with no net moment. Spins are opposed in all of the Mn–Mn pairs at 2.81 Å and in none at 3.70 Å. The spins form alternating (110) layers, 2.0 Å apart. The moments within atomic spheres, whose radii are about 0.4 of each atom's shortest bond and so grow with it, are Mn ±3.67 μB.", "This is the lowest state found from 14 collinear starts. On one structure close to the final one, rougher runs with fewer k-points give the states these energies in meV per Mn, by the share of Mn–Mn pairs that are opposed: this order (all at 2.81 Å and none at 3.70 Å), −359; all at 2.81 Å and all at 3.70 Å, −286; none at 2.81 Å and all at 3.70 Å, −73; half at 2.81 Å and all at 3.70 Å, −56; parallel, 0. With each relaxed and with the full k-points, this state lies 301 meV per Mn below parallel spins.", "Band gap (optB88-vdW): none, so it is a metal. Its electrons could fill whole bands, but these overlap the next by at least 1.82 eV. The density of states at the Fermi level, averaged over about 0.1 eV, is 0.14 per eV per atom."]}, "run_times": {"this_calculation": ["VASP, optB88-vdW single point, 23 runs (spin-polarised, light settings): from 14 s (2 atoms, 150 k-points) to 3.0 min (8 atoms, 384 k-points) on 16 vCPUs, summing to 19 min.", "The learned potential PET-OMat, finite-difference Hessian to precondition DFT's relaxation, 7 runs: from 8 s (2 atoms) to 11 s (4 atoms) on 4 vCPUs (Intel Xeon), summing to 66 s.", "VASP, optB88-vdW relaxation, 7 runs (spin-polarised): from 2.6 min (4 atoms, 320 k-points, 3 steps) to 13 min (4 atoms, 300 k-points, 13 steps) on 16 vCPUs, summing to 33 min.", "VASP, optB88-vdW single point with band energies (4 atoms, 1,800 k-points, bands at 193 k-points, spin-polarised): 2.0 min on 16 vCPUs (Intel Xeon).", "Together these used 15 vCPU-hours."]}}